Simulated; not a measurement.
{"material": "amorphous SiO₂/largely crystalline HfO₂ with an oxide layer of 75% Ti and 25% Hg", "family": "dipole layers between amorphous silica and largely crystalline hafnia", "design": {"dopant": "Ti", "codopant": "Hg", "share": 25}, "added_cations_1e14_per_cm2": {"Hg": 1.81, "Ti": 5.44}, "method": "Learned potentials made this structure. NEP89 quenched the two films, and PET-MAD relaxed them, and then, with every mass set to 25 u, melted the middle of the stack at 5000 K, held it at 3200 K for 4.5 ps, cooled it to 1400 K in 9 ps and then to 100 K, and relaxed it. r²SCAN at 500 eV (PAW, Γ point, dipole correction) then relaxed it for up to 12 steps, towards 0.12 eV/Å. Atoms tagged 0 stayed where the potentials put them, and those tagged 2 moved as one body. The undoped stacks' and crystalline oxides' values were calculated beforehand in the DFT code, with the same PAW files. A threshold shift is the vacuum step of a blank, which is the same stack with a layer of HfO₂, less this stack's.", "check_against_measurements": "This method missed its check: for six elements, differences between mean shifts were 0.32 V off, where 0.25 was allowed and predicting no change gives 0.44. That supports a large change's direction, and not its size. The other quantities are unchecked. No measured shift was compared for Hg. Measured with Ti alone, in other stacks: about +0.25 V for 1 nm of its oxide (Maeng et al., Applied Physics Letters 96, 082905, 2010).", "limits": "There is no silicon channel, gate metal or fixed charge, and the layer was put at the interface by hand. The potentials have no explicit long-range electrostatics. PET-MAD's energies favour large dipoles more than r²SCAN's do, so it probably exaggerates differences between layers. The slab's free faces can set its gap. The melt's height is fixed by an assumed volume for each oxide, which the added thickness mostly repeats.", "note": "This is one small glass. Its step scatters from glass to glass by 0.6 to 1.2 V, depending on the layer, so only the mean of many is a prediction. A state's shares are as the DFT code divides it among the atoms, and another division would give other shares.", "zero_of_the_shifts": "The blank only adds HfO₂ to HfO₂, which should shift nothing, yet its vacuum step lies 0.26 ± 0.05 V from that of the stack with no layer, for an unknown cause. So the zero of these shifts is unsure by about that much, and those from the blank were mostly more negative than the measured ones.", "threshold_shift_of_all_cells_V": {"mean": -0.39, "standard_error": 0.068, "cells": 112, "mean_from_the_stack_with_no_layer": -0.12}, "r2SCAN": {"vacuum_step_hafnia_less_silica_eV": -2.062, "slab_gap_eV": 1.637, "highest_filled_state_shares": {"O": 0.95, "Si": 0.01, "Hf": 0.02, "Hg": 0.0, "Ti": 0.03}, "lowest_empty_state_shares": {"O": 0.42, "Si": 0.0, "Hf": 0.04, "Hg": 0.49, "Ti": 0.05}, "threshold_shift_V": 0.44, "largest_force_left_eV_per_angstrom": 2.875, "dopants": {"Hg": {"effective_coordination_number": 3.38, "oxygen_bond_angstrom": 2.175, "share_of_its_oxygens_on_Si": 0.17, "share_of_its_oxygens_on_Hf": 0.67}, "Ti": {"effective_coordination_number": 4.16, "oxygen_bond_angstrom": 1.859, "share_of_its_oxygens_on_Si": 0.22, "share_of_its_oxygens_on_Hf": 0.61}}, "Si_O_Si_bridges": 43, "oxygens_on_one_Si": 10, "O_O_bonds": 0}, "structure_from_the_learned_potentials": {"cell_angstrom": [10.5, 10.5, 29.0], "elements": "O Si O Si O O O Si Si Si Si O O O O O O O Si O O O O O O O O Si Si O O O Si Si Si Si O O O O O Si O Si Si O O Si O O O Si Si Si O O Si O O O O O O O O O O Si Si O O Si O O O O Hf O Hf O Hf O O O O O O O Hf O O O O Hf O Hf Hf Hf Hf Hf O O O O O O O O Hf Hf O O O O O O O O Hf Hf O O Hf O Hf O O Hf O Hf O Hf O O Hf O Hf O Hf Hf O Hf O O O Hg O O O O O O Hg O O O O O Ti Ti Ti O Ti O Ti Ti", "tags": "1110001101110111100011001101110100101100111100011110000000010000010000011221121111111212211212212211222212111121112221121222222221121121221211221111111111111111111111", "positions_angstrom": [[10.056, 3.611, 12.29], [3.207, 2.639, 12.137], [6.348, 2.449, 10.008], [8.991, 2.382, 6.449], [5.299, 9.043, 7.348], [9.316, 6.219, 5.363], [4.52, 9.043, 11.935], [8.313, 0.688, 11.599], [4.609, 7.704, 7.931], [2.225, 5.401, 11.312], [6.236, 2.654, 11.655], [1.641, 10.348, 10.307], [9.418, 9.768, 7.71], [9.813, 2.23, 15.117], [6.929, 5.5, 9.598], [3.003, 6.817, 11.303], [4.423, 5.027, 9.695], [3.86, 3.095, 8.236], [1.38, 1.75, 6.808], [6.755, 5.609, 5.356], [2.06, 2.22, 13.206], [4.582, 7.831, 9.521], [10.026, 8.776, 5.362], [5.055, 3.831, 6.097], [6.173, 4.287, 11.782], [8.58, 1.104, 10.038], [8.08, 2.36, 7.803], [4.328, 7.71, 11.12], [9.814, 5.094, 11.629], [1.07, 8.75, 12.298], [10.437, 7.407, 7.561], [7.167, 10.136, 11.898], [5.292, 5.45, 6.029], [2.692, 6.386, 6.38], [2.608, 0.879, 9.549], [8.342, 5.941, 8.989], [5.578, 6.639, 11.559], [9.449, 5.308, 10.01], [0.071, 2.704, 6.721], [8.96, 0.892, 5.744], [1.966, 4.663, 9.855], [4.991, 1.063, 15.868], [0.767, 5.785, 11.849], [0.437, 9.651, 11.15], [9.948, 10.167, 6.212], [8.339, 5.241, 7.548], [8.464, 3.611, 5.53], [7.413, 1.606, 9.075], [9.85, 0.178, 11.917], [8.058, 9.751, 19.736], [4.81, 2.198, 12.333], [4.161, 2.634, 6.714], [5.199, 0.071, 7.863], [8.218, 5.172, 5.929], [0.951, 0.298, 6.21], [2.693, 2.35, 6.042], [10.4, 7.28, 5.93], [2.547, 5.174, 7.473], [3.906, 0.121, 8.841], [10.197, 8.732, 10.004], [8.208, 7.57, 8.83], [5.4, 6.366, 7.396], [3.919, 6.022, 5.346], [6.625, 0.3, 8.571], [1.715, 1.569, 8.371], [2.956, 2.019, 10.642], [4.995, 1.237, 6.737], [9.597, 8.398, 8.56], [3.162, 4.442, 8.801], [3.12, 7.67, 7.274], [1.366, 6.71, 5.528], [5.729, 5.29, 10.587], [8.485, 2.87, 19.105], [1.858, 9.716, 23.65], [1.859, 6.218, 23.654], [4.884, 2.66, 15.589], [9.476, 0.73, 19.467], [1.856, 2.716, 23.65], [6.756, 9.748, 18.11], [4.582, 3.712, 18.303], [6.801, 4.05, 18.545], [6.651, 5.866, 14.686], [2.825, 9.008, 19.14], [2.861, 6.587, 19.31], [4.986, 8.064, 14.524], [4.263, 4.469, 21.641], [0.28, 9.77, 20.016], [9.513, 4.474, 21.639], [3.009, 7.967, 23.226], [1.602, 4.47, 18.898], [1.552, 8.954, 16.96], [9.516, 7.966, 21.641], [7.614, 2.063, 12.275], [3.006, 0.967, 23.223], [6.784, 0.969, 21.837], [5.808, 7.232, 16.071], [0.423, 9.716, 22.121], [5.674, 6.218, 22.125], [4.509, 7.854, 19.438], [1.156, 7.832, 18.686], [9.51, 0.973, 21.638], [1.538, 4.469, 21.836], [9.549, 9.72, 23.589], [9.547, 2.721, 23.59], [0.024, 6.395, 20.006], [9.551, 6.218, 23.596], [7.413, 8.116, 13.439], [6.631, 7.83, 18.957], [5.896, 9.456, 13.402], [9.954, 4.429, 19.342], [6.788, 4.47, 21.835], [2.521, 3.305, 16.776], [0.92, 6.428, 17.2], [0.098, 1.23, 17.83], [4.259, 0.968, 21.64], [7.11, 6.218, 23.653], [4.3, 9.719, 23.598], [5.307, 9.917, 19.859], [1.625, 2.43, 18.378], [8.255, 0.969, 23.222], [5.481, 0.831, 17.509], [4.3, 6.216, 23.594], [8.259, 7.967, 23.225], [1.543, 7.968, 21.834], [3.006, 4.466, 23.224], [7.107, 2.72, 23.652], [6.79, 7.967, 21.836], [5.67, 2.719, 22.124], [7.109, 9.717, 23.651], [4.464, 1.335, 19.475], [2.996, 2.65, 20.016], [5.671, 9.717, 22.125], [8.148, 5.515, 19.131], [2.915, 0.876, 18.239], [0.42, 2.719, 22.121], [5.23, 5.977, 20.048], [8.257, 4.469, 23.224], [1.534, 0.968, 21.834], [3.484, 4.688, 19.724], [0.422, 6.219, 22.125], [9.618, 8.144, 18.205], [8.529, 7.611, 19.665], [4.265, 7.974, 21.643], [4.297, 2.718, 23.593], [7.159, 8.603, 16.496], [0.13, 8.967, 14.092], [0.259, 2.593, 20.046], [3.108, 4.286, 12.114], [7.525, 3.26, 16.841], [3.261, 5.537, 15.977], [5.99, 0.386, 14.788], [8.641, 5.834, 12.436], [9.418, 9.48, 16.212], [3.607, 0.214, 15.796], [10.317, 3.774, 17.386], [5.892, 2.679, 20.017], [0.83, 4.501, 14.754], [4.617, 8.444, 17.416], [1.506, 4.948, 16.466], [4.333, 4.159, 16.482], [0.425, 3.045, 13.852], [5.763, 5.397, 17.089], [3.079, 9.711, 17.288], [8.299, 0.563, 17.549], [7.06, 6.437, 13.114], [9.092, 2.363, 16.85]]}, "structure_after_r2SCAN": {"cell_angstrom": [10.5, 10.5, 29.0], "elements": "O Si O Si O O O Si Si Si Si O O O O O O O Si O O O O O O O O Si Si O O O Si Si Si Si O O O O O Si O Si Si O O Si O O O Si Si Si O O Si O O O O O O O O O O Si Si O O Si O O O O Hf O Hf O Hf O O O O O O O Hf O O O O Hf O Hf Hf Hf Hf Hf O O O O O O O O Hf Hf O O O O O O O O Hf Hf O O Hf O Hf O O Hf O Hf O Hf O O Hf O Hf O Hf Hf O Hf O O O Hg O O O O O O Hg O O O O O Ti Ti Ti O Ti O Ti Ti", "tags": "1110001101110111100011001101110100101100111100011110000000010000010000011221121111111212211212212211222212111121112221121222222221121121221211221111111111111111111111", "positions_angstrom": [[10.305, 3.197, 11.691], [3.258, 2.462, 12.068], [6.396, 2.405, 10.006], [8.991, 2.382, 6.449], [5.299, 9.043, 7.348], [9.316, 6.219, 5.363], [4.647, 8.824, 12.031], [8.402, 0.638, 11.548], [4.609, 7.704, 7.931], [2.281, 5.254, 11.394], [6.239, 2.539, 11.638], [1.689, 10.342, 10.325], [9.418, 9.768, 7.71], [9.664, 1.576, 14.563], [7.041, 5.301, 9.63], [3.103, 6.645, 11.452], [4.46, 4.99, 9.694], [3.86, 3.095, 8.236], [1.38, 1.75, 6.808], [6.755, 5.609, 5.356], [2.098, 1.832, 13.022], [4.504, 7.814, 9.531], [10.026, 8.776, 5.362], [5.055, 3.831, 6.097], [6.099, 4.162, 11.807], [8.646, 1.069, 10.005], [8.08, 2.36, 7.803], [4.404, 7.547, 11.118], [9.959, 4.806, 11.381], [1.12, 8.578, 12.082], [10.437, 7.407, 7.561], [7.372, 9.95, 11.769], [5.292, 5.45, 6.029], [2.692, 6.386, 6.38], [2.621, 0.871, 9.507], [8.342, 5.941, 8.989], [5.734, 6.576, 11.42], [9.619, 5.387, 9.862], [0.071, 2.704, 6.721], [8.96, 0.892, 5.744], [2.007, 4.62, 9.902], [5.073, 0.464, 15.363], [0.797, 5.602, 11.937], [0.454, 9.665, 11.101], [9.948, 10.167, 6.212], [8.339, 5.241, 7.548], [8.464, 3.611, 5.53], [7.453, 1.577, 9.056], [9.968, 0.215, 11.956], [8.035, 8.993, 19.15], [4.835, 2.008, 12.288], [4.161, 2.634, 6.714], [5.199, 0.071, 7.863], [8.218, 5.172, 5.929], [0.951, 0.298, 6.21], [2.693, 2.35, 6.042], [10.4, 7.28, 5.93], [2.547, 5.174, 7.473], [3.906, 0.121, 8.841], [10.156, 8.786, 10.006], [8.208, 7.57, 8.83], [5.4, 6.366, 7.396], [3.919, 6.022, 5.346], [6.625, 0.3, 8.571], [1.715, 1.569, 8.371], [3.022, 2.033, 10.539], [4.995, 1.237, 6.737], [9.597, 8.398, 8.56], [3.162, 4.442, 8.801], [3.12, 7.67, 7.274], [1.366, 6.71, 5.528], [5.792, 5.172, 10.568], [8.405, 2.261, 18.635], [1.875, 8.94, 23.012], [1.876, 5.442, 23.016], [4.818, 2.022, 15.044], [9.449, 0.015, 18.889], [1.874, 1.94, 23.012], [6.732, 9.165, 17.568], [4.49, 3.068, 17.713], [6.701, 3.414, 18.08], [7.577, 5.561, 14.748], [2.81, 8.215, 18.31], [2.854, 5.859, 18.812], [5.76, 7.105, 14.016], [4.28, 3.693, 21.002], [0.275, 8.996, 19.342], [9.53, 3.698, 21.001], [3.026, 7.191, 22.588], [1.543, 3.719, 18.291], [1.56, 8.23, 16.022], [9.534, 7.19, 21.003], [7.614, 1.925, 12.266], [3.022, 0.191, 22.585], [6.801, 0.193, 21.199], [6.311, 6.542, 15.858], [0.44, 8.94, 21.483], [5.691, 5.442, 21.487], [4.532, 7.091, 18.782], [1.141, 6.995, 18.183], [9.527, 0.197, 21.0], [1.555, 3.693, 21.198], [9.566, 8.944, 22.951], [9.564, 1.945, 22.952], [0.034, 5.666, 19.38], [9.568, 5.442, 22.958], [8.077, 7.756, 13.115], [6.68, 7.081, 18.117], [6.336, 8.992, 13.14], [9.907, 3.695, 18.753], [6.805, 3.694, 21.196], [2.428, 2.593, 16.155], [0.872, 5.756, 16.653], [0.041, 0.418, 17.152], [4.276, 0.192, 21.002], [7.127, 5.442, 23.015], [4.317, 8.943, 22.96], [5.271, 9.101, 19.239], [1.562, 1.669, 17.718], [8.272, 0.193, 22.584], [5.415, 0.226, 17.009], [4.317, 5.44, 22.956], [8.276, 7.191, 22.586], [1.56, 7.192, 21.196], [3.023, 3.69, 22.586], [7.124, 1.944, 23.013], [6.807, 7.191, 21.198], [5.687, 1.943, 21.486], [7.126, 8.941, 23.013], [4.366, 0.573, 18.888], [2.916, 1.865, 19.362], [5.688, 8.941, 21.487], [8.138, 4.856, 18.557], [2.87, 0.104, 17.543], [0.437, 1.943, 21.483], [5.293, 5.208, 19.356], [8.274, 3.693, 22.586], [1.551, 0.192, 21.196], [3.392, 3.93, 19.154], [0.439, 5.443, 21.486], [9.648, 7.377, 17.618], [8.528, 6.885, 19.074], [4.282, 7.198, 21.005], [4.314, 1.942, 22.955], [7.435, 8.296, 15.918], [1.236, 8.452, 14.09], [0.218, 1.794, 19.38], [3.092, 4.09, 12.202], [7.421, 2.646, 16.368], [3.126, 4.85, 15.41], [6.339, -0.119, 14.519], [8.62, 5.096, 12.27], [9.666, 9.018, 16.078], [3.802, -0.554, 15.125], [10.264, 3.029, 16.819], [5.799, 1.91, 19.38], [0.63, 3.89, 14.299], [4.738, 7.86, 16.763], [1.425, 4.244, 15.918], [4.256, 3.534, 15.906], [0.334, 2.455, 13.309], [5.735, 4.706, 16.484], [3.146, 8.999, 16.572], [8.154, 0.081, 17.153], [7.383, 6.148, 13.15], [8.972, 1.736, 16.262]]}, "run_times": ["melt and quench of 2 cells with the learned potential PET-MAD, 64 runs (166 atoms): 3,304 to 5,383 s each on 4 vCPUs (AMD EPYC, Intel Xeon).", "r²SCAN relaxation, 123 runs (166 atoms): 114 to 1,283 s each on 16 vCPUs (AMD EPYC, Intel Xeon).", "HSE06 single point, 4 runs (166 atoms): 434 to 530 s each on 16 vCPUs (AMD EPYC)."]}